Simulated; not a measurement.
{"formula": "Ag2ZnSnS4", "space_group": "I-4", "property": "point defect", "of": {"defect": "Zn on Ag's site", "site": ["Ag", "2a", 0, 0, 0]}, "method": {"name": "HSE06 supercell at one k-point, with the atoms held where r²SCAN left them after a search in PBEsol, and corrected for its size", "program": "VASP 6.6.1, with our DFT code for the band gap and the permittivities, and pydefect 0.10.1 for the correction"}, "notes": ["VASP then ran HSE06 on four of the defect's structures and on the perfect cell, with the atoms held. Those are the states that were stable in r²SCAN or might become so, and the hybrid hasn't tested any other charge. The valence-band top is the perfect cell's highest level, moved by r²SCAN's step from its k-point to the true top, and the gap of 1.6 eV is HSE06's by our DFT code. These values leave out spin–orbit coupling, which hardly changes the ground state's gap.", "Only the nearest neighbours are listed, so longer bonds may be left out.", "A shallow level's depth isn't the hybrid's own, since the model takes its mass and permittivity from the study in r²SCAN.", "The remaining notes are on the crystal's structure and ground state.", "r²SCAN puts Cu's and Ag's filled d levels too high, so such a compound's gap is typically 0.6 to 1.1 eV too narrow, and can close."], "structure": {"cell": {"a": 5.818, "c": 10.861}, "sites": [["Ag", "2a", 0, 0, 0], ["Ag", "2c", 0, 0.5, 0.25], ["Zn", "2b", 0, 0, 0.5], ["Sn", "2d", 0, 0.5, 0.75], ["S", "8g", 0.2238, 0.2448, 0.6213]], "relaxed_in": "r²SCAN", "starting_structure": "a calculated one from the Alexandria database"}, "values": {"host_band_gap_eV": 1.63, "stable_charges": [1, 0], "transition_levels": [{"charges": "+1/0", "above_valence_band_eV": 1.61, "below_conduction_band_eV": 0.03, "kind": "shallow donor"}]}, "ground_state": {"method": "r²SCAN", "program": "our DFT code", "energy_above_hull_meV_per_atom": 0, "magnetic_order": "none"}, "notes_on_the_results": {"notes": ["Charges from +1 to −1 were calculated, in a supercell of 48 atoms whose images lie 10.7 Å apart. There, at one mean-value k-point, away from Γ, VASP relaxed 13 defect structures with PBEsol, and then, with r²SCAN, the best at each charge that the defect held. A relaxation stops, often at its first step in the second functional, once it is predicted to gain under 4 meV more in the first or 8 meV in the second, and that gain is counted. One that runs out of steps may have up to 50 meV left. The size correction (after Kumagai and Oba) uses a static permittivity of 9.5 to 9.9 by axis. Of two sites it is on the one that is lowest at a charge of +1, by 0.05 eV in PBEsol. Its other charges were started only there, and on another site its levels may differ.", "As the Fermi level rises through the gap, the defect's charge goes from +1 to 0. (+1/0) is shallow: no deeper state of its electron was found, and a hydrogen-like model with a calculated band mass of 0.17 free-electron masses binds it by roughly 0.026 eV. No negative state was found to be stable in the gap (though the crossing (+1/−1) lies only 0.35 eV inside the conduction band).", "Counting from the valence-band top, the study from r²SCAN's energies, in the same gap, has (+1/0) shallow, about 0.026 eV from the conduction-band bottom by a hydrogen-like model.", "At a charge of +1, it has 4 S at 2.39 Å, where Ag had 4 S at 2.55 Å.", "At a charge of −1 the extra electrons spread widely from each of the search's usual starting structures that settled in PBEsol, whose conduction band lies too low. So four distorted starting structures were relaxed again at a k-point where that band lies 0.39 eV higher. The lowest structure that kept those electrons localised was relaxed in r²SCAN at the usual k-point, and kept them there too."], "on_the_method": {"known_error": "This sort of defect wasn't checked systematically, but donors' levels deeper than 0.1 eV were 0.3 eV from measured ones on average, and anion vacancies' 0.5 eV."}}, "run_times": {"this_property": ["Our DFT code, r²SCAN single point (8 atoms, 4×4×4 k-mesh): 9 s on 4 vCPUs (AMD EPYC).", "Our DFT code, HSE06 single point with band energies (8 atoms, 75 k-points, bands at 1 k-point): 49 s on 16 vCPUs (AMD EPYC).", "Our DFT code, r²SCAN single point with band energies (8 atoms, 5×5×5 k-mesh, bands at 4 k-points): 9 s on 4 vCPUs (AMD EPYC).", "Our DFT code, r²SCAN DFPT Γ-point phonons, permittivity and Born charges with their ground state (8 atoms, 128 k-points, 432-point k-mesh for the density and further k-points of its own for the field's response): 92 s on 16 vCPUs (AMD EPYC).", "pydefect, finite-size charge corrections, 20 runs: 2 to 3 s each on 4 vCPUs, summing to 45 s.", "Its runs, timed or not, include those on the perfect crystal, and the semilocal search for the defect's structures."]}}